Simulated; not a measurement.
{"formula": "Pt5AlSb", "space_group": "P4/mmm", "property": "plasma frequency and Fermi velocity", "method": {"name": "r²SCAN", "program": "The DFT code and BoltzTraP2 26.3.1", "known_error": "In our tests on 28 metals, its plasma frequencies missed the measured ones by 13% in the median and were mostly too high, most of all in the magnets Fe and FeSn, at 1.7 and 2.6 times the measured."}, "notes": ["BoltzTraP2 interpolated the bands from 2700 irreducible k-points. The sums over the Fermi surface are at 300 K, without spin–orbit coupling. The plasma frequency is Drude's, unscreened. All electrons are taken to have one mean free path λ, which isn't calculated. Correlations that make electrons heavier are left out."], "structure": {"cell": {"a": 3.963, "c": 7.435}, "sites": [["Pt", "1a", 0, 0, 0], ["Pt", "4i", 0, 0.5, 0.2539], ["Al", "1c", 0.5, 0.5, 0], ["Sb", "1b", 0, 0, 0.5]], "relaxed_in": "r²SCAN", "starting_structure": "a calculated one, made by putting other elements into a structure from the Materials Project or the Crystallography Open Database and relaxing it with the learned potential PET-OMat"}, "values": {"plasma_frequency_eV": 2.53, "rms_fermi_velocity_1e5_m_per_s": 4.98, "resistivity_times_mean_free_path_1e-16_ohm_m2": 41.0, "lowest_plasma_frequency_eV": 2.47, "highest_plasma_frequency_eV": 2.56, "resistivity_times_mean_free_path_along_best_axis_1e-16_ohm_m2": 37.7, "resistivity_times_mean_free_path_along_worst_axis_1e-16_ohm_m2": 49.9}, "ground_state": {"method": "r²SCAN", "program": "dft", "energy_above_hull_meV_per_atom": 0, "magnetic_order": "none"}, "notes_on_the_results": {"notes": ["The plasma frequency is 2.56 eV in the ab plane and 2.47 along c, with a root mean square of 2.53. On their own k-mesh, these sums have 0.16 states per eV and atom at the Fermi level.", "The resistivity times λ is 37.7 × 10⁻¹⁶ Ω m² in the ab plane and 49.9 along c, with a harmonic mean of 41.0."]}, "run_times": {"this_property": ["r²SCAN single point with band energies, 2 runs (7 atoms, 384 k-points): 14 s (bands at 175 k-points) and 18 s (bands at 75 k-points) on 4 vCPUs (AMD EPYC).", "r²SCAN single point with band energies, 8 runs (7 atoms, 384 k-points): from 9 s (bands at 440 k-points) to 15 s (bands at 1,350 k-points) on 16 vCPUs (AMD EPYC), summing to 96 s.", "BoltzTraP2, band interpolation and Boltzmann transport, 5 runs (7 atoms, 5 bands): from 4 s (175 irreducible k-points) to 64 s (2,700 irreducible k-points) on 4 vCPUs (AMD EPYC), summing to 96 s.", "Together these used 34 vCPU-minutes."]}}